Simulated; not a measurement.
{"formula": "Ag2Zn4Al3", "space_group": "P3m1", "property": "plasma frequency and Fermi velocity", "method": {"name": "r²SCAN", "program": "The DFT code and BoltzTraP2 26.3.1", "known_error": "In our tests on 28 metals, its plasma frequencies missed the measured ones by 13% in the median and were mostly too high, most of all in the magnets Fe and FeSn, at 1.7 and 2.6 times the measured."}, "notes": ["BoltzTraP2 interpolated the bands from 3074 irreducible k-points. The sums over the Fermi surface are at 300 K, without spin–orbit coupling. The plasma frequency is Drude's, unscreened. All electrons are taken to have one mean free path λ, which isn't calculated. Correlations that make electrons heavier are left out."], "structure": {"cell": {"a": 2.836, "c": 20.452}, "sites": [["Ag", "1a", 0, 0, 0], ["Ag", "1a", 0, 0, 0.2198], ["Zn", "1a", 0, 0, 0.3482], ["Zn", "1a", 0, 0, 0.5674], ["Zn", "1b", "1/3", "2/3", 0.6726], ["Zn", "1b", "1/3", "2/3", 0.8903], ["Al", "1a", 0, 0, 0.7822], ["Al", "1b", "1/3", "2/3", 0.1105], ["Al", "1b", "1/3", "2/3", 0.4573]], "relaxed_in": "r²SCAN", "starting_structure": "a calculated one from the Alexandria database"}, "values": {"plasma_frequency_eV": 7.17, "rms_fermi_velocity_1e5_m_per_s": 10.4, "resistivity_times_mean_free_path_1e-16_ohm_m2": 10.8, "lowest_plasma_frequency_eV": 6.93, "highest_plasma_frequency_eV": 7.29, "resistivity_times_mean_free_path_along_best_axis_1e-16_ohm_m2": 10.1, "resistivity_times_mean_free_path_along_worst_axis_1e-16_ohm_m2": 12.6}, "ground_state": {"method": "r²SCAN", "program": "dft", "energy_above_hull_meV_per_atom": 94, "magnetic_order": "none"}, "notes_on_the_results": {"notes": ["The plasma frequency is 7.29 eV in the ab plane and 6.93 along c, with a root mean square of 7.17. On their own k-mesh, these sums have 0.29 states per eV and atom at the Fermi level.", "The resistivity times λ is 10.1 × 10⁻¹⁶ Ω m² in the ab plane and 12.6 along c, with a harmonic mean of 10.8."]}, "run_times": {"this_property": ["r²SCAN single point with band energies (9 atoms, 392 k-points, bands at 81 k-points): 34 s on 4 vCPUs (Intel Xeon).", "r²SCAN single point with band energies, 12 runs (9 atoms, 392 k-points): from 20 s to 38 s (both of those: bands at 320 k-points) on 16 vCPUs (Intel Xeon), summing to 5.5 min.", "BoltzTraP2, band interpolation and Boltzmann transport, 5 runs (9 atoms): from 7 s (5 bands, 81 irreducible k-points) to 50 s (6 bands, 3,074 irreducible k-points) on 4 vCPUs (AMD EPYC), summing to 89 s.", "Together these used 96 vCPU-minutes."]}}